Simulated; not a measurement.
{"formula": "CaGeO3", "space_group": "P-1", "property": "elastic stiffness", "method": {"name": "r²SCAN, from the stresses under strains of about 1% with the atoms relaxed, at 0 K", "program": "dft", "known_error": "In our tests of r²SCAN on semiconductors and insulators without moments, the bulk modulus was typically 6% from the measured one (167 crystals), and the shear modulus 4%, mostly too high (57)."}, "notes": ["The constants are the independent ones, in Voigt's notation, with x along a and y in the plane of a and b.", "The first three moduli are a polycrystal's, as Hill's means of Reuss's and Voigt's bounds, and they give the sound speeds and the Debye temperature. The hydrostatic bulk modulus is a single crystal's, in the limit of zero pressure. The minimum conductivity is Cahill's estimate of what vibrations alone would carry in the same solid fully disordered, at high temperature, and isn't the crystal's.", "An elastically stable crystal can still have unstable vibrations.", "The remaining notes are on the crystal's structure and ground state.", "A real form can lie above another if it is made at high pressure or temperature. DFT can also misrank two forms, as r²SCAN puts rutile above anatase, and hcp Co above bcc.", "The gap in r²SCAN is typically 20 to 30% too narrow, by our tests."], "values": {"bulk_modulus_GPa": 87.7, "shear_modulus_GPa": 41.1, "young_modulus_GPa": 107, "poisson_ratio": 0.3, "elastically_stable": true, "elastic_constants_GPa": {"C11": 172, "C12": 48.4, "C13": 49.0, "C22": 161, "C23": 61.6, "C33": 147, "C44": 51.9, "C55": 22.3, "C66": 38.9, "C14": -0.3, "C15": 4.5, "C16": -0.9, "C24": 0.9, "C25": 1.6, "C26": -0.2, "C34": 0.9, "C35": 11.9, "C36": 1.1, "C45": 0.0, "C46": 3.1, "C56": 1.0}, "density_g_per_cm3": 3.69, "hydrostatic_bulk_modulus_GPa": 86.7, "bulk_modulus_bounds_GPa": [86.7, 88.7], "shear_modulus_bounds_GPa": [38.1, 44.0], "universal_anisotropy_index": 0.8, "bulk_over_shear_modulus": 2.14, "young_moduli_along_x_y_z_GPa": [150, 130, 112], "linear_compressibilities_along_x_y_z_per_TPa": [3.68, 3.44, 4.41], "longitudinal_sound_speed_km_per_s": 6.22, "transverse_sound_speed_km_per_s": 3.34, "mean_sound_speed_km_per_s": 3.73, "debye_temperature_K": 455, "minimum_lattice_thermal_conductivity_W_per_m_K": 1.2}, "measured": ["Measured: bulk modulus 82 GPa (wollastonite).", "Measured: density 3.75 g/cm³ (wollastonite type).", "Measured: longitudinal speed of sound 6.01 km/s (wollastonite).", "Measured on CaGeO3 (perovskite, Pnma): shear modulus 109 GPa (isotropic aggregate value).", "Measured on CaGeO3 (Pnma): shear modulus 109.5 GPa (ultrasonic interferometry with synchrotron X-rays).", "Measured: transverse speed of sound 3.31 km/s (wollastonite)."], "structure": {"cell": {"a": 7.301, "b": 7.543, "c": 8.135, "alpha": 103.48, "beta": 94.7, "gamma": 90.12}, "sites": [["Ca", "2i", 0.0305, 0.2536, 0.0123], ["Ca", "2i", 0.2586, 0.9269, 0.7078], ["Ca", "2i", 0.2614, 0.4261, 0.7085], ["Ge", "2i", 0.222, 0.5558, 0.3223], ["Ge", "2i", 0.225, 0.1063, 0.3184], ["Ge", "2i", 0.4464, 0.7739, 0.0947], ["O", "2i", 0.0259, 0.5736, 0.192], ["O", "2i", 0.0278, 0.0238, 0.1884], ["O", "2i", 0.2252, 0.6373, 0.538], ["O", "2i", 0.2306, 0.1268, 0.5321], ["O", "2i", 0.2589, 0.3197, 0.2707], ["O", "2i", 0.289, 0.7257, 0.9195], ["O", "2i", 0.3167, 0.2291, 0.9039], ["O", "2i", 0.4185, 0.6295, 0.2387], ["O", "2i", 0.421, 0.9971, 0.2261]], "relaxed_in": "r²SCAN", "starting_structure": "a measured one from the Crystallography Open Database"}, "ground_state": {"method": "r²SCAN", "program": "dft", "energy_above_hull_meV_per_atom": 12, "magnetic_order": "none"}, "notes_on_the_results": {"notes": ["The remaining notes are on the crystal's structure and ground state.", "The crystal lies 12 meV per atom above another structure of this formula, one from the Materials Project in space group I4_1/a."]}, "run_times": {"this_property": ["r²SCAN relaxation in a fixed cell for the elastic constants, 13 runs (30 atoms, 48 k-points): from 46 s (6 steps) to 2.6 min (7 steps) on 16 vCPUs, summing to 16 min."]}}